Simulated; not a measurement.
{"formula": "LiV2Se4", "space_group": "C2/m", "property": "relaxed structure and formation energy", "method": {"name": "r²SCAN", "program": "dft", "known_error": "On magnetic metals in our tests, it missed measured formation enthalpies by 0.08 eV per atom and volumes by 2% on average. Its competing phases and elements may have used any of our builds. Put on one zero, their energies agreed within 0.13 meV per atom in nine of ten, but about one magnetic run in fifty ended in another state."}, "notes": ["A learned potential took the relaxation's first steps, and DFT finished it. No distortion of lower symmetry was looked for, except any that an order of spins or orbitals brings, so the crystal may be unstable against one.", "The hull is built from a list of measured and predicted phases of these elements, in the same method. Most of those were relaxed by a learned potential and then loosely by DFT, which in a few left the potential's cell as it was.", "In our tests the cohesive energies of 22 transition metals missed by 0.4 eV per atom on average, and a compound carries its elements' errors in proportion.", "The states at the Fermi level are averaged over about 0.1 eV.", "A label such as Se1 counts that element's sites, in the structure's order.", "The formation energy is relative to bcc Li, bcc V and trigonal Se.", "Without a U, r²SCAN can turn an insulating sulfide or selenide with moments into a metal, as r²SCAN did GaV₄S₈ in our tests, though most such metals had no gap in HSE06 either.", "r²SCAN can give a metal moments that are too large, or that the real one lacks, and can choose the wrong order."], "structure": {"cell": {"a": 14.088, "b": 3.509, "c": 6.229, "beta": 112.93}, "sites": [["Li", "2a", 0, 0, 0], ["V", "4i", 0.2497, 0, 0.2699], ["Se", "4i", 0.1439, 0, 0.8262], ["Se", "4i", 0.3718, 0, 0.6869]], "relaxed_in": "r²SCAN", "before_relaxation": {"source": "a calculated one from the Alexandria database", "space_group": "C2/m", "cell": {"a": 14.139, "b": 3.531, "c": 6.16, "beta": 111.89}, "sites": [["Li", "2a", 0, 0, 0], ["V", "4i", 0.2504, 0, 0.2767], ["Se", "4i", 0.1457, 0, 0.8295], ["Se", "4i", 0.3731, 0, 0.6866]]}}, "values": {"formation_energy_eV_per_atom": -1.017, "energy_above_hull_meV_per_atom": 28, "cohesive_energy_eV_per_atom": 4.02, "band_gap_eV": 0.0, "states_at_fermi_level_per_eV_per_atom": 0.41, "unenhanced_sommerfeld_coefficient_mJ_per_K2_per_mol_of_atoms": 0.97, "density_g_per_cm3": 4.97, "volume_Å3_per_atom": 20.26, "magnetic_order": "ferromagnetic", "kind_of_order_is_decided_in_this_method": true, "net_moment_μB_per_formula_unit": 3.02, "dimensions_of_bonding": 3, "is_polar": false, "nearest_neighbours_Å": {"V–Se": 2.49, "Li–Se": 2.64}, "neighbours": {"Li": "6 Se (2 at 2.64 and 4 at 2.72 Å) [LiSe₆ octahedron, angles 80 to 100°]", "V": "6 Se at 2.49 to 2.58 Å, 1 Li at 3.25 Å and 2 V at 3.36 Å [VSe₆ octahedron, angles 84 to 96°]", "Se1": "3 V (2 at 2.53 and 1 at 2.58 Å) and 1 Li at 2.64 Å", "Se2": "3 V (1 at 2.49 and 2 at 2.54 Å) and 2 Li at 2.72 Å"}, "shortest_distances_of_other_pairs_Å": {"Li–Li": 3.51}, "lowest_mixture_of_other_formulas": [{"formula": "Li3V5Se10", "space_group": "P1", "share_of_atoms": 0.735, "formation_energy_eV_per_atom": -1.073, "structure_is_by_analogy": true}, {"formula": "LiV4Se8", "space_group": "C2/m", "share_of_atoms": 0.265, "formation_energy_eV_per_atom": -0.958, "structure_is_from": "Alexandria"}], "energy_above_that_mixture_meV_per_atom": 26}, "notes_on_the_results": {"notes": ["Through its 6 Se, Li shares faces with 2 V, edges with 2 Li, and corners with 12 V. Through its 6 Se, V shares a face with 1 Li, edges with 6 V, and corners with 6 Li.", "The crystal lies 28 meV per atom above another structure of this formula, one built by analogy with a form of LiTi₂S₄, in space group C2/m too but with its atoms arranged differently. That structure has a formation energy of −1.046 eV per atom and 19.9 Å³ per atom, and is listed with 7 atoms in its primitive cell. On its own mesh of k-points, that structure's gap is zero in r²SCAN (a full calculation may find another magnetic order, and a gap that differs by about 1 eV)."]}, "run_times": {"relaxation_and_ground_state": ["The learned potential PET-OMat, first guess at the structure, which DFT may not use (7 atoms): 12 s on 4 vCPUs (AMD EPYC).", "r²SCAN single point, 8 runs (7 atoms): from 9 s (240 k-points, light settings) to 28 s (240 k-points, spin-polarised, light settings) on 4 vCPUs (Intel Xeon), summing to 2.3 min.", "r²SCAN single point, 16 runs (spin-polarised): from 9 s (14 atoms, 120 k-points, light settings) to 2.5 min (28 atoms, 192 k-points) on 16 vCPUs (Intel Xeon), summing to 7.1 min.", "r²SCAN relaxation, 4 runs (spin-polarised): from 28 s (7 atoms, 336 k-points, 9 steps) to 3.6 min (28 atoms, 80 k-points, 7 steps) on 16 vCPUs (Intel Xeon), summing to 5.3 min.", "r²SCAN single point with band energies, 2 runs (7 atoms, 768 k-points, spin-polarised): 19 s (bands at 15 k-points) and 52 s (bands at 414 k-points) on 16 vCPUs (Intel Xeon).", "Together these used 3.8 vCPU-hours."]}}